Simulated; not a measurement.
{"formula": "K3Np2HfS6", "space_group": "C2/m", "property": "magnetic ground state among collinear orders", "method": {"name": "r²SCAN+rVV10", "program": "dft", "known_error": "On compounds of Ce, Yb and the actinides in our tests, it told rightly whether a magnet has a net moment or is an antiferromagnet in 29 of 41, and gave moments to 30 of 43 that have no magnetic order."}, "notes": ["The moments are spins alone, and a site's is that within a sphere whose radius is about 0.4 of its atom's shortest bond.", "The values with spin–orbit coupling rest on a further run, with no atom moved and the spins started along c. All the others leave it out. A small change in an actinide's spin doesn't show that the coupling matters little.", "A partly filled 5f shell has several states in r²SCAN, and a calculation can end in one that is up to 0.1 eV per atom above the lowest, with another gap and another ranking of the magnetic orders. In our tests, r²SCAN's volumes for metals with moments on uranium, plutonium or americium ran from 6% too small to 15% too large.", "The moments on neptunium are the spins alone, without the orbital moment, which opposes the spin and is usually as large or larger. The real moments on neptunium, and their order, may be quite different, and in many such metals they vanish.", "r²SCAN+rVV10 can give a metal moments that are too large, or that the real one lacks, and can choose the wrong order."], "caution": "Some of these results are doubtful; see the notes after them.", "values": {"magnetic_order": "antiferromagnetic", "kind_of_order_is_decided_in_this_method": false, "net_moment_μB_per_formula_unit": 0.0, "site_moments_μB": {"Np": [3.6, -3.6]}, "with_spin_orbit": {"sizes_of_spin_moments_μB": {"Np": 3.45}}, "without_it_on_the_same_k_points": {"sizes_of_spin_moments_μB": {"Np": 3.6}}, "list_of_orders_from_another_structure_or_filling": [{"order": "the ground state's order (spins opposed in none of the Np–Np pairs at 3.95 Å, half at 4.00 Å and half at 7.64 Å)", "energy_meV_per_magnetic_atom": -166}, {"order": "spins opposed in all of the Np–Np pairs at 3.95 Å, none at 4.00 Å and all at 7.64 Å", "energy_meV_per_magnetic_atom": -166}, {"order": "spins opposed in all of the Np–Np pairs at 3.95 Å, none at 4.00 Å and none at 7.64 Å", "energy_meV_per_magnetic_atom": -151}, {"order": "spins opposed in all of the Np–Np pairs at 3.95 Å, all at 4.00 Å and none at 7.64 Å", "energy_meV_per_magnetic_atom": -137}, {"order": "parallel spins", "energy_meV_per_magnetic_atom": 0}]}, "structure": {"cell": {"a": 6.901, "b": 11.929, "c": 7.629, "beta": 107.55}, "sites": [["K", "2a", 0, 0, 0], ["K", "4g", 0, 0.329, 0], ["Np", "4h", 0, 0.1663, 0.5], ["Hf", "2d", 0, 0.5, 0.5], ["S", "4i", 0.259, 0, 0.7057], ["S", "8j", 0.2237, 0.3447, 0.7045]], "relaxed_in": "r²SCAN+rVV10", "starting_structure": "a calculated one from the Alexandria database"}, "ground_state": {"method": "r²SCAN+rVV10", "program": "dft", "energy_above_hull_meV_per_atom": 29}, "notes_on_the_results": {"notes": ["By their coarse meshes of k-points, the list's energies can be several meV off.", "The magnetic order is undecided, since the lowest states are too close to rank with confidence. One of them has a net moment of 8.9 μB per formula unit, and the values are for another. Spins are parallel out to 3.97 Å, and opposed in half of the Np–Np pairs at 3.99 Å. The spins form (110) layers 1.9 to 3.8 Å apart, two up and two down.", "This is the lowest state found from 11 collinear starts. The list's distances and energies, per Np, are from rougher runs with fewer k-points, on the structure to which parallel spins first relaxed. With the two compared states relaxed and with the full k-points, this state lies 0.7 meV per Np below parallel spins. The list leaves out further states, from −135 up.", "Parallel spins gain 168 meV per Np by a distortion that changes the crystal's symmetry, to which an opposed order led, and the comparison allows for that. Much of that gain may come from another filling of the f orbitals, and not from the atoms' moves.", "The list is from before parallel spins gained 168 meV per Np, so its differences hold much of that gain, and aren't couplings of the spins.", "The ground state's Fermi level lies about 0.4 eV above a gap of about 0.7 eV, with 2 electrons between them for every 24 atoms. DFT can miss strong correlation in the 5f bands of neptunium, so the real states at the Fermi level may be quite different."]}}